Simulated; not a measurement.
{"formula": "Zn2TeSe", "space_group": "R3m", "property": "point defect", "of": {"defect": "Fe on Zn's site", "site": ["Zn", "3a", 0, 0, 0]}, "method": {"name": "HSE06 supercell at one k-point, with the atoms held where r²SCAN+rVV10 left them after a search in PBEsol, and corrected for its size", "program": "VASP 6.6.1, with our DFT code for the band gap and the permittivities, and pydefect 0.10.1 for the correction", "known_error": "Twelve levels of V to Ni in five semiconductors, none an oxide or halide, lay 0.2 eV too near the valence band on average and up to 0.75."}, "notes": ["Charges from +2 to −4 were calculated, in a supercell of 48 atoms whose images lie 11.0 Å apart. There, at one mean-value k-point, away from Γ, VASP relaxed 39 defect structures with PBEsol, and then, with r²SCAN+rVV10, the best at each charge that the defect held. A relaxation stops, often at its first step in the second functional, once it is predicted to gain under 4 meV more in the first or 8 meV in the second, and that gain is counted. One that runs out of steps may have up to 50 meV left. The size correction (after Kumagai and Oba) uses a static permittivity of 10.0 to 10.2 by axis. Of two sites it is on the one that is lowest at a charge of 0, by 0.18 eV in PBEsol. Its other charges were started only there, and on another site its levels may differ.", "Where Fe has a partly filled d or f shell, its levels are less sure, since its structures and spins come from semilocal functionals, and a hybrid too can misplace such a shell.", "An electron that might trap itself beside it wasn't sought. Only the nearest neighbours are listed, so longer bonds may be left out.", "The remaining notes are on the crystal's structure and ground state.", "Without spin–orbit coupling, a narrow gap in r²SCAN+rVV10 of a compound of Sb, Te, Hg or Tl can be too wide as well as too narrow.", "With spin–orbit coupling a gap in r²SCAN+rVV10 is usually too narrow, so it needn't be nearer the real one than the gap without."], "caution": "The crystal's structure or ground state is in some doubt; see the notes after the results.", "structure": {"cell": {"a": 4.151, "c": 20.311}, "sites": [["Zn", "3a", 0, 0, 0], ["Zn", "3a", 0, 0, 0.4894], ["Te", "3a", 0, 0, 0.6189], ["Se", "3a", 0, 0, 0.1201]], "relaxed_in": "r²SCAN+rVV10", "starting_structure": "a calculated one from the Materials Project"}, "values": {"host_band_gap_eV": 1.55, "stable_charges": [0], "transition_levels": []}, "ground_state": {"method": "r²SCAN+rVV10", "program": "our DFT code", "energy_above_hull_meV_per_atom": 31, "magnetic_order": "none"}, "notes_on_the_results": {"notes": ["VASP then ran HSE06 on six of the defect's structures and on the perfect cell, with the atoms held. Those are the states that were stable in r²SCAN or might become so, with any other spin that lay lowest in PBEsol but that neither of the two could hold, and the hybrid hasn't tested any other charge. The valence-band top is the perfect cell's highest level, moved by r²SCAN's step from its k-point to the true top, and the gap of 1.5 eV is HSE06's by our DFT code. These values leave out spin–orbit coupling, which narrows the ground state's gap by 0.26 eV.", "The defect is neutral at every Fermi level, with no level found in the gap. No positive state was found to be stable in the gap (though the crossing (+1/0) lies only 0.09 eV inside the valence band). No negative state was found to be stable in the gap (though the crossing (0/−1) lies only 0.38 eV inside the conduction band).", "Counting from the valence-band top, the study from r²SCAN+rVV10's energies, in the same gap, has (+1/0) at 0.35 eV.", "At a charge of 0, with four unpaired electrons and 96% of the atoms' spin on one Fe, it has 1 Se at 2.42 Å and 3 Te at 2.61 Å, where Zn had 1 Se at 2.44 Å and 3 Te at 2.59 Å.", "In HSE06 some of the charge is in a band at a charge of −2, −3 and −4, so those are left out.", "The remaining notes are on the crystal's structure and ground state.", "Another structure of this formula, one from Alexandria in space group I-42d, lies 17 meV per atom below the crystal."]}, "run_times": {"this_property": ["Our DFT code, r²SCAN single point, 2 runs (4 atoms): 4 s (108 k-points) and 7 s (392 k-points) on 4 vCPUs.", "Our DFT code, r²SCAN single point with band energies, 3 runs (4 atoms): from 5 s (108 k-points, bands at 68 k-points) to 9 s (108 k-points, bands at 3 k-points) on 4 vCPUs, summing to 19 s.", "Our DFT code, HSE06 single point (4 atoms, 196 k-points): 26 s on 16 vCPUs (Intel Xeon).", "Our DFT code, r²SCAN DFPT Γ-point phonons, permittivity and Born charges with their ground state (4 atoms, 256 k-points, 864-point k-mesh for the density and further k-points of its own for the field's response): 2.5 min on 4 vCPUs (Intel Xeon Platinum 8488C).", "pydefect, finite-size charge corrections, 47 runs: 2 to 4 s each on 4 vCPUs, summing to 2.1 min.", "Its runs, timed or not, include those on the perfect crystal, and the semilocal search for the defect's structures."]}}